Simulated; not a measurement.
{"formula": "NaMnSb", "space_group": "P4/nmm", "property": "relaxed structure and formation energy", "method": {"name": "r²SCAN", "program": "our DFT code", "known_error": "On compounds other than oxides and halides in our tests, it missed measured formation enthalpies by 0.06 eV per atom and volumes by 1.6% on average. Its competing phases and elements may have used one too. Put on one zero, their energies agreed within 0.13 meV per atom in nine of ten, but about one magnetic run in fifty ended in another state."}, "notes": ["A learned potential took the relaxation's first steps, and DFT finished it. No distortion of lower symmetry was looked for, except any that an order of spins or orbitals brings, so the crystal may be unstable against one.", "The values with spin–orbit coupling rest on a further run, with no atom moved and the spins started along c. All the others leave it out.", "The hull is built from a list of measured and predicted phases of these elements, in the same method. Most of those were relaxed by a learned potential and then loosely by DFT, which in a few left the potential's cell as it was.", "In our tests the cohesive energies of 22 transition metals missed by 0.4 eV per atom on average, and a compound carries its elements' errors in proportion.", "Our list of phases has no other structure of this formula, so none was compared.", "r²SCAN can choose the wrong magnetic order, or give one to a crystal that really has none."], "caution": "Some of these results are doubtful; see the notes after them.", "values": {"formation_energy_eV_per_atom": -0.517, "energy_above_hull_meV_per_atom": 0, "cohesive_energy_eV_per_atom": 2.8, "band_gap_eV": 0.83, "gap_is_direct": false, "least_direct_gap_eV": 1.27, "density_g_per_cm3": 4.47, "volume_Å3_per_atom": 24.71, "magnetic_order": "antiferromagnetic", "kind_of_order_is_decided_in_this_method": true, "net_moment_μB_per_formula_unit": 0.0, "formation_energy_with_spin_orbit_eV_per_atom": -0.516, "band_gap_with_spin_orbit_eV": 0.74, "dimensions_of_bonding": 3, "is_polar": false, "nearest_neighbours_Å": {"Mn–Sb": 2.77, "Na–Sb": 3.23}, "neighbours": {"Na": "5 Sb (1 at 3.23 and 4 at 3.29 Å), 4 Mn at 3.43 Å and 4 Na at 3.88 Å", "Mn": "4 Sb at 2.77 Å, 4 Mn at 3.15 Å and 4 Na at 3.43 Å", "Sb": "4 Mn at 2.77 Å and 5 Na (1 at 3.23 and 4 at 3.29 Å)"}, "lowest_mixture_of_other_formulas": [{"formula": "Na3Sb", "space_group": "P6_3/mmc", "share_of_atoms": 0.444, "formation_energy_eV_per_atom": -0.577, "structure_is_from": "the Materials Project"}, {"formula": "Mn2Sb", "space_group": "P4/nmm", "share_of_atoms": 0.333, "formation_energy_eV_per_atom": -0.169, "structure_is_from": "the Materials Project"}, {"formula": "MnSb", "space_group": "P6_3/mmc", "share_of_atoms": 0.222, "formation_energy_eV_per_atom": -0.235, "structure_is_from": "the Materials Project"}], "energy_above_that_mixture_meV_per_atom": -152}, "measured": ["The measured ordered moment of its Mn atoms is 4.08 μB, at 24 K, by neutron diffraction (quoted by Schucht et al., Zeitschrift für anorganische und allgemeine Chemie, 1999). The order that was measured isn't listed here, so this moment says nothing for or against the calculated order.", "An ordered moment that is measured by neutrons includes the orbital part, and in an antiferromagnet is lowered by zero-point fluctuations of the spins, while a calculated one is the spin within a sphere.", "Measured: density 4.39 g/cm³ (Cu2Sb type, measured density)."], "structure": {"origin_choice": 2, "cell": {"a": 4.45, "c": 7.487}, "sites": [["Na", "2c", 0.25, 0.25, 0.348], ["Mn", "2a", 0.75, 0.25, 0], ["Sb", "2c", 0.25, 0.25, 0.7798]], "relaxed_in": "r²SCAN", "before_relaxation": {"source": "a calculated one from the Materials Project", "space_group": "P4/nmm", "origin_choice": 2, "cell": {"a": 4.428, "c": 7.493}, "sites": [["Na", "2c", 0.25, 0.25, 0.3486], ["Mn", "2a", 0.75, 0.25, 0], ["Sb", "2c", 0.25, 0.25, 0.7826]]}}, "repeats": [{"of": "relaxation and ground state", "report": ["VASP relaxed NaMnSb again in r²SCAN, from our DFT code's structure but with its own starting spins, with VASP's own PAW files and energies of the elements. Our DFT code's values are in brackets.", "It has space group P4/nmm, with a = 4.447 Å (4.450 Å), c = 7.476 Å (7.487 Å), and no atom shifted by more than 0.006 Å within the cell.", "Formation energy: −0.520 eV per atom (−0.517).", "Volume: 24.65 Å³ per atom (24.71).", "Gap: 0.83 eV (0.83).", "Net moment: 0.00 μB per formula unit (0.00).", "Largest site moment: 4.16 μB (4.16).", "Magnetism: antiferromagnetic, with no net moment. Spins are opposed in all of the Mn–Mn pairs at 3.14 Å and in none at 4.45 Å. The spins form alternating (100) layers, 2.2 Å apart. The moments within atomic spheres, whose radii are about 0.4 of each atom's shortest bond and so grow with it, are Mn ±4.16 μB.", "This is the lowest state found from eight collinear starts. On the structure relaxed from parallel spins, rougher runs with fewer k-points give the states these energies in meV per Mn, by the share of Mn–Mn pairs that are opposed: this order (all at 3.19 Å, none at 4.51 Å and none at 7.56 Å), −309; all at 3.19 Å, none at 4.51 Å and all at 7.56 Å, −308; half at 3.19 Å, all at 4.51 Å and all at 7.56 Å, −236; half at 3.19 Å, all at 4.51 Å and none at 7.56 Å, −232; parallel, 0. With each relaxed and with the full k-points, this state lies 327 meV per Mn below parallel spins. The list leaves out further states, from −194 up. In the list, the state at 0 is a metal."], "run_times": {"this_calculation": ["The learned potential PET-OMat, finite-difference Hessian to precondition DFT's relaxation, 2 runs (6 atoms): 9 to 10 s each on 4 vCPUs (AMD EPYC)."]}}], "notes_on_the_results": {"notes": ["The formation energy is relative to bcc Na, antiferromagnetic δ-Mn (lower in r²SCAN than its usual form) and rhombohedral Sb.", "The relaxed crystal is itself among the listed phases, one from the Materials Project, and the Materials Project or the COD lists a sample in its space group.", "The band gap is indirect, from Γ to M. The least direct gap lies at Γ.", "Without a U, the gap in r²SCAN of a compound with moments on an open d shell can be several times too narrow."]}, "run_times": {"relaxation_and_ground_state": ["Our DFT code, r²SCAN single point, 9 runs (spin-polarised): from 9 s (6 atoms, 75 k-points) to 29 s (6 atoms, 576 k-points) on 4 vCPUs (AMD EPYC), summing to 2.2 min.", "Our DFT code, r²SCAN single point, 4 runs (12 atoms, spin-polarised, light settings): from 7 s (147 k-points) to 9 s (144 k-points) on 16 vCPUs (AMD EPYC), summing to 31 s.", "Our DFT code, r²SCAN relaxation (6 atoms, 294 k-points, spin-polarised, 5 steps): 10 s on 16 vCPUs (AMD EPYC).", "Our DFT code, r²SCAN relaxation (6 atoms, 128 k-points, spin-polarised, 5 steps): 19 s on 4 vCPUs (AMD EPYC).", "Our DFT code, r²SCAN single point with band energies (6 atoms, 294 k-points, bands at 98 k-points, spin-polarised): 21 s on 16 vCPUs (AMD EPYC).", "Our DFT code, r²SCAN single point with band energies, 6 runs (6 atoms, spin-polarised): from 15 s (72 k-points, bands at 12 k-points) to 25 s (294 k-points, bands at 11 k-points) on 4 vCPUs (AMD EPYC), summing to 1.9 min.", "Our DFT code, r²SCAN+SOC single point with band energies (6 atoms, 72 k-points, bands at 12 k-points): 59 s on 4 vCPUs (AMD EPYC).", "Together these used 38 vCPU-minutes."]}}